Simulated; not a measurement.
{"formula": "Ca3Mg7Au4", "space_group": "C2/m", "property": "Mössbauer parameters", "of": {"nucleus": "197Au"}, "method": {"name": "r²SCAN", "program": "dft", "known_error": "Those of linear gold(I) were 11 to 38% too small, and those of square-planar gold(III) up to 1.9 mm/s off, most of all where the measured one is near zero."}, "notes": ["Spin–orbit coupling is left out, which can move the gradients at and beside Au. In our tests it moved some heavy elements' by next to nothing, and Bi's in Bi₂Se₃ by over half.", "The line was fitted to shifts from −1.47 to +2.45 mm/s, so one outside that range may be further off."], "caution": "Some of these results are doubtful; see the notes after them.", "structure": {"cell": {"a": 16.696, "b": 4.399, "c": 10.497, "beta": 123.99}, "sites": [["Ca", "2a", 0, 0, 0], ["Ca", "4i", 0.3079, 0, 0.2943], ["Mg", "2c", 0, 0, 0.5], ["Mg", "4i", 0.1677, 0, 0.4286], ["Mg", "4i", 0.3176, 0, 0.9806], ["Mg", "4i", 0.4893, 0, 0.7088], ["Au", "4i", 0.1124, 0, 0.8234], ["Au", "4i", 0.335, 0, 0.7334]], "relaxed_in": "r²SCAN", "starting_structure": "a calculated one from the Alexandria database"}, "values": {"sites": {"Au1": {"isomer_shift_mm_per_s": null, "quadrupole_splitting_mm_per_s": 1.46, "Vzz_1e21_V_per_m2": 13.7, "asymmetry": 0.12, "Vzz_axis": "at 69° to its shortest bond (to Mg)"}, "Au2": {"isomer_shift_mm_per_s": null, "quadrupole_splitting_mm_per_s": -0.92, "Vzz_1e21_V_per_m2": -8.28, "asymmetry": 0.52, "Vzz_axis": "towards a neighbouring Mg"}}}, "ground_state": {"method": "r²SCAN", "program": "dft", "energy_above_hull_meV_per_atom": 23, "magnetic_order": "none"}, "notes_on_the_results": {"notes": ["The parameters are for atoms at rest. Velocities are for the γ ray of 77.3 keV. The splitting has the sign of eQVzz, for the ground level's tabulated quadrupole moment Q of +547 mb (Stone, IAEA, INDC(NDS)-0833, 2021). A site's number counts its element's sites in the structure's order.", "At Au1 the isomer shift comes out as +6.06 mm/s.", "At Au1, a coarser mesh of k-points changes the quadrupole splitting by 0.08 mm/s.", "At Au2 the isomer shift comes out as +6.22 mm/s.", "By Löwdin's projections in the DFT code, Au1's d orbitals hold 9.79 electrons, and dxy + dx²−y² − (dxz + dyz)/2 − dz² is 0.00, with z along the axis of Vzz; Au2's d orbitals hold 9.79 electrons, and dxy + dx²−y² − (dxz + dyz)/2 − dz² is 0.00, with z along the axis of Vzz. These counts move charge from anions to cations, so they compare only between sites with like neighbours, and to about 0.03 electron. A positive imbalance makes Vzz more positive, but uneven p orbitals, which aren't counted, often outweigh it.", "The isomer shift is against a source in Pt, from the density at the nucleus by a straight line that is fitted to the measured shifts of 12 sites. It misses those by nearly a fifth of their range, so the shift isn't given as a value."]}, "run_times": {"this_property": ["r²SCAN single point with electric field gradients (14 atoms, 648 k-points): 37 s on 16 vCPUs (Intel Xeon).", "r²SCAN single point with electric field gradients on a coarser k-mesh as a check (14 atoms, 288 k-points): 57 s on 4 vCPUs (Intel Xeon).", "r²SCAN single point (14 atoms, 288 k-points): 19 s on 16 vCPUs (AMD EPYC).", "Together these used 19 vCPU-minutes."]}}